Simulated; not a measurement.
{"formula": "AgZnRhF6", "space_group": "P-31c", "property": "electric field gradients and quadrupole couplings", "method": {"name": "r²SCAN", "program": "dft", "known_error": "In our tests on 74 crystals, 83 quadrupole couplings of various elements lay typically 10% from the measured ones, and within 25% four times in five, though small ones can be far off."}, "notes": ["The gradients are for atoms at rest. Vzz is the tensor's principal value of largest size. A coupling is the size of eQVzz/h, for the isotope's tabulated quadrupole moment Q (Stone, IAEA, INDC(NDS)-0833, 2021).", "The remaining notes are on the crystal's structure and ground state.", "r²SCAN puts Cu's and Ag's filled d levels too high, so such a compound's gap is typically 1 to 2 eV too narrow, and can close."], "caution": "Some of these results are doubtful; see the notes after them.", "values": {"sites": {"Ag": {"Vzz_1e21_V_per_m2": -2.2, "asymmetry": 0.0}, "Zn": {"Vzz_1e21_V_per_m2": 2.12, "asymmetry": 0.0, "Vzz_axis": "along c", "isotope": "67Zn", "quadrupole_coupling_size_MHz": 6.25, "highest_NQR_line_MHz": 1.87}, "Rh": {"Vzz_1e21_V_per_m2": -2.21, "asymmetry": 0.0}, "F": {"Vzz_1e21_V_per_m2": 12.3, "asymmetry": 0.86}}}, "structure": {"cell": {"a": 5.325, "c": 10.291}, "sites": [["Ag", "2b", 0, 0, 0], ["Zn", "2c", "1/3", "2/3", 0.25], ["Rh", "2d", "2/3", "1/3", 0.25], ["F", "12i", 0.0075, 0.363, 0.6463]], "relaxed_in": "r²SCAN", "starting_structure": "a calculated one from the Alexandria database"}, "ground_state": {"method": "r²SCAN", "program": "dft", "energy_above_hull_meV_per_atom": 19, "magnetic_order": "none"}, "notes_on_the_results": {"notes": ["Where the asymmetry is near 1, Vzz's sign and axis say little."]}, "run_times": {"this_property": ["r²SCAN single point with electric field gradients (18 atoms, 196 k-points): 16 s on 4 vCPUs (AMD EPYC)."]}}